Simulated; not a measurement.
{"formula": "MnFe4Al3", "space_group": "P4/mmm", "property": "orbital make-up of the electronic states", "method": {"name": "r²SCAN, with Löwdin's projections of the states", "program": "our DFT code", "known_error": "In our tests on 61 crystals, our DFT code and VASP agreed within 0.05 eV on a centre and 1 point on a share nine times in ten, but another choice of orbitals often changes a share by 10 to 60% of itself, and typically moves a centre by 0.1 eV, or by 0.3 for an early metal's d and 0.7 for a metal's p."}, "notes": ["Our DFT code projects the states on free atoms' orbitals, made orthogonal by Löwdin's method, and our own script averages over energy, so counts and shares are approximate.", "A shell's centre is the mean energy of the middle 80% of its filled states, over all its element's atoms, and its marks are the means around their 10% and 90% points. Its count includes its share of the bonds, so a formally empty shell has one too.", "Energies are from the Fermi level, and states are counted down to −12 eV, or −17 for Al 3p. A shell may have gaps between its marks, so its centre is a mean and needn't be a level. Weight in a distant band can pull a mark far out, and the centre too.", "Densities of states are of both spins, and are converged to about 5%, except beside narrow peaks and in dips. Those at the Fermi level are averaged over about 0.1 eV, so beside a steep edge they take in its tail.", "The rest of the states lies in shells that aren't named, such as most elements' outer s, or in no orbital, as between the atoms. Most metals' empty p shells aren't projected on, so their neighbours' counts and shares take in part of that weight.", "The remaining notes are on the crystal's structure and ground state.", "r²SCAN puts the magnetic metals Cr, Fe and Co too low in energy beside many of their compounds, so one that has been made can seem unstable, most of all where that element is among its competing phases.", "r²SCAN can give a metal moments that are too large, or that the real one lacks, and can choose the wrong order."], "caution": "The crystal's structure or ground state is in some doubt; see the notes after the results.", "structure": {"cell": {"a": 2.636, "c": 14.756}, "sites": [["Mn", "1a", 0, 0, 0], ["Fe", "2h", 0.5, 0.5, 0.1272], ["Fe", "2h", 0.5, 0.5, 0.3749], ["Al", "1b", 0, 0, 0.5], ["Al", "2g", 0, 0, 0.2503]], "relaxed_in": "r²SCAN", "starting_structure": "a calculated one from the Alexandria database"}, "values": {"filled_shells": {"Mn 3d": {"electrons_per_atom": 5.7, "centre_eV": -2.86, "lower_mark_eV": -4.6, "upper_mark_eV": -1.1}, "Fe 3d": {"electrons_per_atom": 6.8, "centre_eV": -2.86, "lower_mark_eV": -4.7, "upper_mark_eV": -1.0}, "Al 3p": {"electrons_per_atom": 2.5, "centre_eV": -4.3, "lower_mark_eV": -8.2, "upper_mark_eV": -1.2}}, "states_at_the_fermi_level_per_eV_per_atom": 0.46, "mean_states_per_eV_per_atom_in_ranges_from_the_fermi_level": {"−1.5 to 0 eV": 0.6, "−0.3 to 0 eV": 0.31, "0 to 0.3 eV": 0.71, "0 to 1.5 eV": 0.87}, "shares_at_the_fermi_level_percent": {"Fe 3d": 61, "Mn 3d": 17, "Al 3p": 9, "the rest": 13}, "states_at_the_fermi_level_per_eV_per_atom_of_its_element": {"Mn 3d": 0.6, "Fe 3d": 0.56, "Al 3p": 0.11}}, "ground_state": {"method": "r²SCAN", "program": "our DFT code", "energy_above_hull_meV_per_atom": 107, "magnetic_order": "ferrimagnetic", "kind_of_order_is_decided_in_this_method": false}, "notes_on_the_results": {"notes": ["Within 1.5 eV of the Fermi level the density of states, per eV and atom and averaged over about 0.1 eV, is highest (1.17) at +0.95 eV. Within 1.5 eV of the Fermi level it is lowest (0.28) at −0.15 eV.", "The remaining notes are on the crystal's structure and ground state.", "The crystal's relaxation moved far from the starting structure.", "The magnetic order is undecided, since most of the net moment is that of Mn spins, alone or in chains or layers, on which the other spins' couplings largely cancel, and no order was obtained that differs only in that these alternate.", "In its magnetic order, a distortion shifts atoms by up to 0.02 Å, which is averaged out in the structure that is given."]}, "run_times": {"this_property": ["Our DFT code, r²SCAN single point with density of states (8 atoms, 507 k-points, 3,125-point k-mesh for the density of states, spin-polarised): 40 s on 16 vCPUs (AMD EPYC)."]}}